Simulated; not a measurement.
{"formula": "Co2NiIr2", "space_group": "P-1", "property": "relaxed structure and formation energy", "method": {"name": "r²SCAN", "program": "dft", "known_error": "On magnetic metals in our tests, it missed measured formation enthalpies by 0.08 eV per atom and volumes by 2% on average. Its competing phases and elements may have used any of our builds. Put on one zero, their energies agreed within 0.13 meV per atom in nine of ten, but about one magnetic run in fifty ended in another state."}, "notes": ["A learned potential took the relaxation's first steps, and DFT finished it. No distortion of lower symmetry was looked for, except any that an order of spins or orbitals brings, so the crystal may be unstable against one.", "The values with spin–orbit coupling rest on a further run, with no atom moved and the spins started along c. All the others leave it out.", "The hull is built from a list of measured and predicted phases of these elements, in the same method. Most of those were relaxed by a learned potential and then loosely by DFT, which in a few left the potential's cell as it was.", "In our tests the cohesive energies of 22 transition metals missed by 0.4 eV per atom on average, and a compound carries its elements' errors in proportion.", "The states at the Fermi level are averaged over about 0.1 eV.", "A label such as Co1 counts that element's sites, in the structure's order.", "The formation energy is relative to ferromagnetic fcc Co (lower in r²SCAN than its usual form), ferromagnetic fcc Ni and fcc Ir.", "Our list of phases has no other structure of this formula, so none was compared.", "r²SCAN puts the magnetic metals Cr, Fe and Co too low in energy beside many of their compounds, so one that has been made can seem unstable, most of all where that element is among its competing phases. In our tests, the formation energies of CoSb, Co₂P, Zr₂Co, HfCo₂, FeGe, FeSi and Cr₃Si lay about 0.1 to 0.2 eV per atom above measured ones, but those of Pt's alloys with Cr or Fe (CrPt₃, FePt, FePt₃ and Fe₃Pt) lay about as far below.", "r²SCAN can give a metal moments that are too large, or that the real one lacks, and can choose the wrong order."], "structure": {"cell": {"a": 4.537, "b": 4.941, "c": 6.109, "alpha": 104.28, "beta": 111.12, "gamma": 90.16}, "sites": [["Co", "2i", 0.0179, 0.4538, 0.2034], ["Co", "2i", 0.3839, 0.3629, 0.6032], ["Ni", "2i", 0.4151, 0.2658, 0.0027], ["Ir", "2i", 0.1918, 0.9445, 0.1959], ["Ir", "2i", 0.2202, 0.8535, 0.6078]], "relaxed_in": "r²SCAN", "before_relaxation": {"source": "a calculated one from the Alexandria database", "space_group": "P-1", "cell": {"a": 4.558, "b": 4.96, "c": 6.176, "alpha": 104.55, "beta": 111.26, "gamma": 90.07}, "sites": [["Co", "2i", 0.0181, 0.4532, 0.2025], ["Co", "2i", 0.3853, 0.3612, 0.6037], ["Ni", "2i", 0.4158, 0.2614, 0.0024], ["Ir", "2i", 0.1901, 0.9455, 0.1972], ["Ir", "2i", 0.2194, 0.85, 0.6057]]}}, "values": {"formation_energy_eV_per_atom": 0.028, "energy_above_hull_meV_per_atom": 42, "cohesive_energy_eV_per_atom": 5.64, "band_gap_eV": 0.0, "states_at_fermi_level_per_eV_per_atom": 0.96, "unenhanced_sommerfeld_coefficient_mJ_per_K2_per_mol_of_atoms": 2.26, "density_g_per_cm3": 15.13, "volume_Å3_per_atom": 12.32, "magnetic_order": "ferromagnetic", "kind_of_order_is_decided_in_this_method": true, "net_moment_μB_per_formula_unit": 5.46, "formation_energy_with_spin_orbit_eV_per_atom": 0.021, "band_gap_with_spin_orbit_eV": 0.0, "states_at_fermi_level_with_spin_orbit_per_eV_per_atom": 0.96, "dimensions_of_bonding": 3, "is_polar": false, "nearest_neighbours_Å": {"Ni–Ni": 2.45, "Co–Ni": 2.49, "Co–Ir": 2.53}, "neighbours": {"Co1": "3 Ni (1 at 2.54, 1 at 2.58 and 1 at 2.62 Å), 4 Co (2 at 2.56, 1 at 2.58 and 1 at 2.59 Å) and 5 Ir at 2.56 to 2.63 Å [anticuboctahedron]", "Co2": "2 Ni at 2.49 and 2.56 Å, 4 Co (1 at 2.51, 2 at 2.56 and 1 at 2.59 Å) and 6 Ir at 2.53 to 2.67 Å [anticuboctahedron]", "Ni": "2 Ni at 2.45 and 2.73 Å, 5 Co at 2.49 to 2.62 Å and 5 Ir at 2.57 to 2.66 Å [anticuboctahedron]", "Ir1": "5 Co at 2.56 to 2.67 Å, 4 Ir at 2.58 to 2.64 Å and 3 Ni (1 at 2.58, 1 at 2.59 and 1 at 2.66 Å) [anticuboctahedron]", "Ir2": "6 Co at 2.53 to 2.66 Å, 2 Ni at 2.57 and 2.60 Å and 4 Ir (1 at 2.58, 2 at 2.62 and 1 at 2.64 Å) [anticuboctahedron]"}, "lowest_mixture_of_other_formulas": [{"formula": "Co3Ni", "space_group": "P6_3/mmc", "share_of_atoms": 0.533, "formation_energy_eV_per_atom": -0.021, "structure_is_from": "the Materials Project"}, {"formula": "Ir", "share_of_atoms": 0.333}, {"formula": "NiIr", "space_group": "I4_1/amd", "share_of_atoms": 0.133, "formation_energy_eV_per_atom": -0.021, "structure_is_from": "Alexandria"}], "energy_above_that_mixture_meV_per_atom": 42}, "run_times": {"relaxation_and_ground_state": ["The learned potential PET-OMat, first guess at the structure, which DFT may not use (10 atoms): 8 s on 4 vCPUs (AMD EPYC).", "r²SCAN single point (10 atoms, 84 k-points, spin-polarised): 29 s on 4 vCPUs (Intel Xeon).", "r²SCAN single point, 43 runs: from 12 s (10 atoms, 384 k-points, light settings) to 2.9 min (20 atoms, 192 k-points, spin-polarised, light settings) on 16 vCPUs, summing to 29 min.", "r²SCAN relaxation, 4 runs (spin-polarised): from 32 s (10 atoms, 336 k-points, 6 steps) to 78 s (10 atoms, 336 k-points, 7 steps) on 16 vCPUs (AMD EPYC), summing to 3.4 min.", "r²SCAN single point with band energies, 3 runs (10 atoms, 768 k-points, spin-polarised): from 60 s to 67 s (both of those: bands at 324 k-points) on 16 vCPUs (AMD EPYC), summing to 3.2 min.", "r²SCAN single point with density of states (10 atoms, 180 k-points, 1,440-point k-mesh for the density of states, spin-polarised): 31 s on 16 vCPUs (AMD EPYC).", "r²SCAN+SOC single point with density of states (10 atoms, 180 k-points, 1,440-point k-mesh for the density of states): 2.9 min on 16 vCPUs (AMD EPYC).", "Together these used 10 vCPU-hours."]}}